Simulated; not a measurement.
{"formula": "Fe3Al3Si2", "space_group": "P-1", "property": "magnetic ground state among collinear orders", "method": {"name": "r²SCAN", "program": "dft", "known_error": "On metals of V to Ni other than oxides and halides in our tests, it told rightly whether a magnet has a net moment or is an antiferromagnet in 82 of 96, made strong magnets' net moments 14% too large on average, and gave moments to 13 of 22 that have no magnetic order. Its competing phases and elements may have used one too. Put on one zero, their energies agreed within 0.13 meV per atom in nine of ten, but about one magnetic run in fifty ended in another state."}, "notes": ["The moments are spins alone, and a site's is that within a sphere whose radius is about 0.4 of its atom's shortest bond.", "A label such as Fe1 counts that element's sites, in the structure's order.", "r²SCAN puts the magnetic metals Cr, Fe and Co too low in energy beside many of their compounds, so one that has been made can seem unstable, most of all where that element is among its competing phases.", "r²SCAN can give a metal moments that are too large, or that the real one lacks, and can choose the wrong order."], "caution": "Some of these results are doubtful; see the notes after them.", "values": {"magnetic_order": "antiferromagnetic", "kind_of_order_is_decided_in_this_method": true, "net_moment_μB_per_formula_unit": 0.0, "site_moments_μB": {"Fe1": [1.63, -1.63], "Fe2": [0.05, -0.05], "Fe3": [1.14, -1.14]}, "list_of_orders": [{"order": "the ground state's order (spins opposed in none of the Fe1–Fe1 pairs at 2.38 Å, all of the Fe1–Fe3 pairs at 3.84 Å, none of the Fe3–Fe3 pairs at 3.93 Å and all of the Fe1–Fe3 pairs at 4.01 Å)", "energy_meV_per_magnetic_atom": -14.8}, {"order": "spins opposed in none of the Fe1–Fe1 pairs at 2.38 Å, all of the Fe2–Fe2 pairs at 2.68 Å, none of the Fe2–Fe3 pairs at 2.77 Å, all of the Fe1–Fe3 pairs at 3.84 Å, all of the Fe3–Fe3 pairs at 3.93 Å and none of the Fe1–Fe3 pairs at 4.01 Å", "energy_meV_per_magnetic_atom": -14.5}, {"order": "spins opposed in none of the Fe1–Fe1 pairs at 2.38 Å, none of the Fe1–Fe3 pairs at 3.84 Å, all of the Fe3–Fe3 pairs at 3.93 Å and all of the Fe1–Fe3 pairs at 4.01 Å", "energy_meV_per_magnetic_atom": -14.3}, {"order": "parallel spins on Fe1 and Fe3 with Fe2 opposed", "energy_meV_per_magnetic_atom": 0}, {"order": "spins opposed in all of the Fe1–Fe1 pairs at 2.38 Å, none of the Fe1–Fe3 pairs at 3.84 Å, all of the Fe3–Fe3 pairs at 3.93 Å and all of the Fe1–Fe3 pairs at 4.01 Å", "energy_meV_per_magnetic_atom": 78}]}, "structure": {"cell": {"a": 4.656, "b": 6.196, "c": 7.367, "alpha": 103.99, "beta": 99.92, "gamma": 97.73}, "sites": [["Fe", "2i", 0.0701, 0.3286, 0.4204], ["Fe", "2i", 0.1384, 0.3382, 0.0468], ["Fe", "2i", 0.2745, 0.9917, 0.2325], ["Al", "2i", 0.2183, 0.9564, 0.891], ["Al", "2i", 0.2813, 0.0531, 0.5704], ["Al", "2i", 0.4572, 0.6165, 0.6712], ["Si", "2i", 0.0465, 0.6459, 0.2747], ["Si", "2i", 0.4138, 0.6735, 0.0653]], "relaxed_in": "r²SCAN", "starting_structure": "a calculated one from the Alexandria database"}, "ground_state": {"method": "r²SCAN", "program": "dft", "energy_above_hull_meV_per_atom": 95}, "notes_on_the_results": {"notes": ["By their coarse meshes of k-points, the list's energies can be several meV off.", "Spins are parallel out to 2.60 Å, and opposed in all of the Fe1–Fe3 pairs at 3.84 Å and in none of the Fe3–Fe3 pairs at 3.94 Å. The spins form alternating (1 1 −1) layers, 3.4 Å apart.", "This is the lowest state found from 53 collinear starts. The list's distances and energies, per magnetic atom, are from rougher runs with fewer k-points, on the structure relaxed from parallel spins. With the two compared states relaxed and with the full k-points, this state lies 18.9 meV per magnetic atom below the state whose large Fe spins are parallel. The list leaves out further states, from −8.9 up. The atoms that count as magnetic here are 2/3 of the Fe."]}}